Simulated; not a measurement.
{"formula": "TiCrCu4Al2", "space_group": "P4/mmm", "property": "orbital make-up of the electronic states", "method": {"name": "r²SCAN, with Löwdin's projections of the states", "program": "our DFT code", "known_error": "In our tests on 61 crystals, our DFT code and VASP agreed within 0.05 eV on a centre and 1 point on a share nine times in ten, but another choice of orbitals often changes a share by 10 to 60% of itself, and typically moves a centre by 0.1 eV, or by 0.3 for an early metal's d and 0.7 for a metal's p."}, "notes": ["Our DFT code projects the states on free atoms' orbitals, made orthogonal by Löwdin's method, and our own script averages over energy, so counts and shares are approximate.", "A shell's centre is the mean energy of the middle 80% of its filled states, over all its element's atoms, and its marks are the means around their 10% and 90% points. Its count includes its share of the bonds, so a formally empty shell has one too.", "Energies are from the Fermi level, and states are counted down to −12 eV, or −17 for Ti 3d, Cr 3d and Al 3p. A shell may have gaps between its marks, so its centre is a mean and needn't be a level. Weight in a distant band can pull a mark far out, and the centre too.", "Densities of states are of both spins, and are converged to about 5%, except beside narrow peaks and in dips. Those at the Fermi level are averaged over about 0.1 eV, so beside a steep edge they take in its tail.", "The rest of the states lies in shells that aren't named, such as most elements' outer s, or in no orbital, as between the atoms. Most metals' empty p shells aren't projected on, so their neighbours' counts and shares take in part of that weight.", "The remaining notes are on the crystal's structure and ground state.", "r²SCAN puts the magnetic metals Cr, Fe and Co too low in energy beside many of their compounds, so one that has been made can seem unstable, most of all where that element is among its competing phases.", "r²SCAN can give a metal moments that are too large, or that the real one lacks, and can choose the wrong order."], "structure": {"cell": {"a": 4.244, "c": 5.894}, "sites": [["Ti", "1a", 0, 0, 0], ["Cr", "1d", 0.5, 0.5, 0.5], ["Cu", "4i", 0, 0.5, 0.2452], ["Al", "1b", 0, 0, 0.5], ["Al", "1c", 0.5, 0.5, 0]], "relaxed_in": "r²SCAN", "starting_structure": "a calculated one from the Open Quantum Materials Database"}, "values": {"filled_shells": {"Ti 3d": {"electrons_per_atom": 3.0, "centre_eV": -2.21, "lower_mark_eV": -5.2, "upper_mark_eV": -0.3}, "Cr 3d": {"electrons_per_atom": 5.1, "centre_eV": -1.94, "lower_mark_eV": -4.6, "upper_mark_eV": -0.5}, "Cu 3d": {"electrons_per_atom": 9.7, "centre_eV": -3.74, "lower_mark_eV": -4.7, "upper_mark_eV": -2.6}, "Al 3p": {"electrons_per_atom": 2.9, "centre_eV": -3.49, "lower_mark_eV": -6.5, "upper_mark_eV": -0.7}}, "states_at_the_fermi_level_per_eV_per_atom": 0.33, "mean_states_per_eV_per_atom_in_ranges_from_the_fermi_level": {"−1.5 to 0 eV": 0.56, "−0.3 to 0 eV": 0.43, "0 to 0.3 eV": 0.25, "0 to 1.5 eV": 0.54}, "shares_at_the_fermi_level_percent": {"Ti 3d": 29, "Cr 3d": 23, "Al 3p": 22, "Cu 3d": 13, "the rest": 13}, "states_at_the_fermi_level_per_eV_per_atom_of_its_element": {"Ti 3d": 0.77, "Cr 3d": 0.61, "Cu 3d": 0.09, "Al 3p": 0.29}}, "ground_state": {"method": "r²SCAN", "program": "our DFT code", "energy_above_hull_meV_per_atom": 61, "magnetic_order": "antiferromagnetic"}, "notes_on_the_results": {"notes": ["Within 1.5 eV of the Fermi level the density of states, per eV and atom and averaged over about 0.1 eV, is highest (1.00) at +1.15 eV. Within 1.5 eV of the Fermi level it is lowest (0.23) at +0.20 eV."]}, "run_times": {"this_property": ["Our DFT code, r²SCAN single point with density of states (16 atoms, 6×6×6 k-mesh, 11×11×11 k-mesh for the density of states, spin-polarised): 70 s on 16 vCPUs (Intel Xeon)."]}}